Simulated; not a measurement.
{"formula": "Fr2YInI6", "space_group": "Fm-3m", "property": "spin–orbit splittings at the band edges", "method": {"name": "r²SCAN with spin–orbit coupling", "program": "dft", "known_error": "In our tests on 11 semiconductors with no atom heavier than tellurium, r²SCAN's split-off energies were typically 5% under the measured ones (in Carrier and Wei, arXiv:cond-mat/0403409), while its gaps are usually too narrow, and its spin splittings have had only one test against measurement (Sakano et al., arXiv:1205.3005)."}, "notes": ["The bands, and so the gap, were made self-consistent with spin–orbit coupling, with no atom moved.", "The crystal has an inversion, which with time reversal keeps every level twofold, so no band's spins are split.", "The remaining notes are on the crystal's structure and ground state.", "Nearly all the compounds of Fr from which the hull is built are copies of like elements' compounds, so a missing competing phase is likelier than usual.", "The gap of a halide in r²SCAN+rVV10 is typically 25 to 35% too narrow, by our tests."], "values": {"r²SCAN_gap_without_the_coupling_eV": 2.53, "r²SCAN_gap_with_the_coupling_eV": 2.47, "valence_top_at": "L", "conduction_bottom_at": "L", "valence_spin_splitting_meV": 0, "valence_spin_splitting_coefficient_α_eV_Å": 0, "conduction_spin_splitting_meV": 0, "conduction_spin_splitting_coefficient_α_eV_Å": 0}, "structure": {"cell": {"a": 12.507}, "sites": [["Fr", "8c", 0.25, 0.25, 0.25], ["Y", "4a", 0, 0, 0], ["In", "4b", 0.5, 0.5, 0.5], ["I", "24e", 0.2399, 0, 0]], "relaxed_in": "r²SCAN+rVV10", "starting_structure": "a guess, made by putting other elements into another crystal's structure, with its cell estimated from like compounds, by learned potentials and a fit to DFT's volumes"}, "ground_state": {"method": "r²SCAN+rVV10", "program": "dft", "energy_above_hull_meV_per_atom": 45, "magnetic_order": "none"}, "notes_on_the_results": {"notes": ["Without the coupling, the conduction edge at L has three levels within 251 meV. With it, the second pair of levels there lies 262 meV higher than the first, and the third 266 meV higher. The closest fit to one threefold level has a split-off energy of 5.9 meV. That doesn't count as a value, since the fit misses one of the levels by 9.0 meV.", "Without the coupling, the valence edge isn't a threefold level that lies clear of the other bands, so it gets no split-off energy."]}, "run_times": {"this_property": ["r²SCAN single point, 2 runs (10 atoms): 14 s (3×3×3 k-mesh) and 23 s (5×5×5 k-mesh) on 4 vCPUs (Intel Xeon).", "r²SCAN single point with band energies, 2 runs (10 atoms, 3×3×3 k-mesh): 25 s (bands at 12 k-points) and 33 s (bands at 22 k-points) on 4 vCPUs (Intel Xeon).", "r²SCAN+SOC single point with band energies (10 atoms, 3×3×3 k-mesh, with a search for the band edges over many further k-points): 2.4 min on 16 vCPUs (Intel Xeon).", "Together these used 45 vCPU-minutes."]}}